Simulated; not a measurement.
{"formula": "V3SbO9", "space_group": "Cc", "property": "band gap under pressure", "method": {"name": "r²SCAN, from cells of slightly less and more volume with the shape and atoms relaxed, at 0 K", "program": "dft", "known_error": "In our tests of r²SCAN on nine mostly stiff crystals without moments, the gap's dE/d ln V was on average 1.0 eV from the measured one and its dE/dP 7 meV per GPa, though a soft crystal's error per GPa can be many times that."}, "notes": ["The slopes leave out spin–orbit coupling, which can change them.", "The remaining notes are on the crystal's structure and ground state.", "In our tests on thirteen oxides of pentavalent V, the gap in r²SCAN was from 13% narrower than the measured one to 30% wider, and more often wider."], "caution": "Some of these results are doubtful; see the notes after them.", "values": {"gap_slope_with_pressure_meV_per_GPa": -26.7, "gap_slope_with_log_volume_eV": 0.22, "least_direct_gap_slope_with_log_volume_eV": 0.2, "hydrostatic_bulk_modulus_GPa": 8.1}, "structure": {"cell": {"a": 14.661, "b": 7.745, "c": 10.191, "beta": 130.83}, "sites": [["V", "4a", 0, 0.0581, 0], ["V", "4a", 0.0904, 0.4135, 0.9151], ["V", "4a", 0.3725, 0.1538, 0.5617], ["Sb", "4a", 0.2436, 0.2701, 0.7415], ["O", "4a", 0.0696, 0.2001, 0.9532], ["O", "4a", 0.085, 0.1163, 0.6088], ["O", "4a", 0.1227, 0.4495, 0.5726], ["O", "4a", 0.1984, 0.4144, 0.9106], ["O", "4a", 0.2599, 0.2063, 0.5642], ["O", "4a", 0.3139, 0.0893, 0.3719], ["O", "4a", 0.37, 0.4922, 0.8175], ["O", "4a", 0.4702, 0.3314, 0.6209], ["O", "4a", 0.4586, -0.0175, 0.7109]], "relaxed_in": "r²SCAN", "starting_structure": "a calculated one from the Alexandria database"}, "ground_state": {"method": "r²SCAN", "program": "dft", "energy_above_hull_meV_per_atom": 32, "band_gap_eV": 2.15, "band_gap_with_spin_orbit_eV": 2.14, "magnetic_order": "none"}, "notes_on_the_results": {"notes": ["With 2% less and more volume (steps of 0.02 in ln V), and the shape and atoms relaxed, the pressure changes by +0.18 and −0.14 GPa, which is a bulk modulus of 8.1 GPa. Each 1% of volume changes a by 0.22%, b by 0.08% and c by 0.37%, and the angles too.", "The r²SCAN gap changes by −3 meV when squeezed and by +6 meV when stretched, so dE/d ln V is 0.22 eV and dE/dP is −26.7 meV per GPa. The two sides differ, so that slope is rough.", "The least direct gap changes by −1 meV when squeezed and by +7 meV when stretched, so its dE/d ln V is 0.20 eV and its dE/dP is −24.3 meV per GPa. The two sides differ, so that slope is rough.", "A slope of under 1 eV in the volume is within the method's error, so even its sign is unsure.", "The remaining notes are on the crystal's structure and ground state.", "The crystal's relaxation moved far from the starting structure."]}, "run_times": {"this_property": ["r²SCAN relaxation in a fixed cell, 7 runs (26 atoms, 96 k-points): from 38 s (4 steps) to 78 s (8 steps) on 16 vCPUs (AMD EPYC), summing to 6.6 min.", "r²SCAN single point with band energies, 3 runs (26 atoms): from 14 s (3×3×3 k-mesh, bands at 51 k-points) to 21 s (24 k-points, bands at 50 k-points) on 16 vCPUs (AMD EPYC), summing to 54 s.", "Together these used 2.0 vCPU-hours."]}}